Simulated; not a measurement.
{"formula": "CaFe2P2", "space_group": "I4/mmm", "property": "phonon-limited electrical resistivity", "method": {"name": "An attempt at harmonic phonons and their coupling to the electrons by linear response in r²SCAN, without spin–orbit coupling, and then at the Boltzmann equation, whose result our own script scales to the converged plasma energy", "program": "dft", "known_error": "In our tests it gave 0.35 to 1.6 times the measured resistivities of 37 compounds, and typically 0.85 times."}, "notes": ["The remaining notes are on the crystal's structure and ground state.", "In square sheets of Fe in tetrahedra, r²SCAN gives moments that are too large, and often a gap. Real crystals with such sheets are mostly metals, with smaller moments or, as in FeSe and LiFeAs, no magnetic order.", "r²SCAN can give a metal moments that are too large, or that the real one lacks, and can choose the wrong order."], "caution": "Some of these results are doubtful; see the notes after them.", "structure": {"cell": {"a": 3.79, "c": 11.166}, "sites": [["Ca", "2a", 0, 0, 0], ["Fe", "4d", 0, 0.5, 0.25], ["P", "4e", 0, 0, 0.3601]], "relaxed_in": "r²SCAN", "starting_structure": "a measured one from the Crystallography Open Database"}, "values": {"resistivity_300K_microohm_cm": null}, "ground_state": {"method": "r²SCAN", "program": "dft", "energy_above_hull_meV_per_atom": 0, "magnetic_order": "antiferromagnetic"}, "notes_on_the_results": {"notes": ["No value is given. The ground state has moments, which a run in PBEsol didn't keep, and this calculation is of the crystal without them.", "The run for the linear response has 2.9 times as many states at the Fermi level as the ground state's, so its coupling could be that of another state. Relaxed again, its volume is 10.4% smaller and its cell's proportions change by 12%. The run's numbers follow all the same. They may be far off.", "The DFT code relaxed the crystal again in r²SCAN, where its volume is 10.4% smaller and its cell's proportions change by 12%. Linear response gave its harmonic phonons and their coupling to the electrons, on a mesh that stands for a supercell 11 Å wide. The electrons' smearing of 0.4 eV, with which the phonons were calculated, can hide a weak charge-density wave. For the sums over the Fermi surface, the phonons and their coupling were interpolated onto a much denser mesh.", "By the Boltzmann equation, phonons give a perfect crystal 17.1 μΩ cm at 300 K, as the inverse of its mean conductivity. It is 19.2 in the plane of a and b, and 14.1 along c.", "Carriers, in r²SCAN: a plasma energy of 3.57 eV, 0.33 states per eV per atom at the Fermi level, and a root mean square speed of 0.46 × 10⁶ m/s. The plasma energy is a root mean square over directions. It is 3.31 in the plane of a and b, and 4.03 along c.", "Scattering: λ = 0.19, and λ_tr = 0.20 with each collision counted by how much it turns the current. Half of λ_tr comes from phonons under 23.9 meV. The lifetime, by Drude's formula, is 22.5 fs.", "In μΩ cm, the resistivity is 1207 λ_tr over the square of the plasma energy in eV, times 0.90 for how fully 300 K excites the phonons, and times 0.99 for the rest: the current favours the states that scatter least, and the bands change within kT of the Fermi level. With only the temperature and the phonons' excitation changed, as in Ziman's formula, it rises by 0.400% per K at 300 K, and falls to 1.86 μΩ cm at 77 K, where that formula errs high. Half of the resistivity at 77 K comes from phonons under 17.3 meV.", "The mean free path, weighted by the current, is 10.9 nm. A square wire 8 nm wide along c, the best of three directions at right angles, would have 30.0 μΩ cm, if its walls scatter every electron diffusely. Wires in other directions may differ: in our two tests on cubic metals, they gave up to 7% more in NiAl, and about twice as much in ReO₃.", "By Drude's formula, the resistivity is scaled from the plasma energy on the Fermi surface's mesh to the converged one. The mean free path isn't scaled, and its change with the mesh isn't given. With an eighth of the points on the mesh for the Fermi surface, the resistivity comes out within 1%, and the wire's differs by under 1%. The full mesh's density of states is within 3% of the converged one. The phonons' own mesh wasn't refined. The phonons were calculated directly at none of the wavevectors that would double the primitive cell, so an instability there could be missed.", "The remaining notes are on the crystal's structure and ground state.", "Its volume ends 8% larger and its cell's c ends 12% longer than in the measured structure from which it began, which is beyond the usual error.", "In its magnetic order, a distortion strains the crystal by up to 1.3%, which is averaged out in the structure that is given."]}, "run_times": {"this_property": ["r²SCAN single point, 2 runs (5 atoms): 4 s (147 k-points) and 7 s (1,200 k-points) on 4 vCPUs (AMD EPYC).", "r²SCAN relaxation, 2 runs (5 atoms, 512 k-points): 6 s (2 steps) and 13 s (8 steps) on 4 vCPUs (AMD EPYC).", "r²SCAN DFPT electron–phonon coupling with its ground state, Boltzmann resistivity and Eliashberg equations (5 atoms, 9×9×9 k-mesh, 3×3×3 q-mesh, 22×22×22 fine k- and q-mesh): 20 min on 60 vCPUs (Intel Xeon).", "Together these used 20 vCPU-hours."]}}